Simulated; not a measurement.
{"step": "Rh(CH2CHCHCH2)(Cp)* → Rh(CH2CHCCH2)(Cp)* + H*", "covered_by": "NH*, 14 in the cell, or 7.9 a nm²", "abbreviations": {"Cp": "cyclopentadienyl, C5H5"}, "face": "Rh(211)", "about": "Part of a network of reactions for the thermal atomic layer deposition of Rh on itself. The slab was cut from the crystal at rev-vdW-DF2's lattice (a = 3.811 Å), and is 8.4 Å thick, with its lowest 50% of atoms held. It has (111) terraces three atoms wide, between (100) steps. In rev-vdW-DF2's tests of this slab with Cl, CO and an adatom, a finer k-mesh than the energies' moved an energy of adsorption by up to 0.02 eV (1.3%), a wider cell (where the site was the same) by 0.006 eV (0.4%), and more held layers by 0.03 eV (1.7%), where the percentages are of those energies' mean size. The clean slab has no moment in rev-vdW-DF2, but r²SCAN+rVV10 has a magnetic state that is 2 meV an atom lower, which isn't used.", "method": "Plane-wave PAW DFT in our DFT code. rev-vdW-DF2 made the structures and vibrations, from starts that learned potentials proposed, and r²SCAN+rVV10, optB88-vdW and RPBE are single points on those structures. optB88-vdW is close kin to rev-vdW-DF2, so their agreement shows little. RPBE has no dispersion, so it binds large fragments too weakly, to the slab and to each other. A star marks what is adsorbed. Energies are electronic, with no zero-point energy unless they say so. PET-MAD ran with D3 dispersion. The slab is Rh120, with its lowest 60 atoms held, in a cell of 1.78 nm² by 25 Å, with a dipole correction. Its k-mesh is 2×2 shifted for structures and 2×2 shifted for energies, which are extrapolated from a Gaussian smearing of 0.2 eV. Each energy had a search for lower electronic states. rev-vdW-DF2's also tested for a magnet, and the other methods have spin only where it found one. In a bond or a structure the slab's atoms are marked (s) and the layer's (l), and z is from the slab's highest atom under the layer alone. Atoms count as bonded within 1.22 times the sum of their covalent radii plus 0.1 Å, and hollows of different stacking aren't told apart. Wavenumbers are with the slab held still, so by the reduced mass the stretch of a bond to one of its atoms is too low, by up to about half where that atom is much the lighter. The layer is held still too, so the stretch of a heavy atom's bond to one of its light atoms can be several times too low. The layer's copies are spectators, and whatever the equation names is added to them. Every structure has that same count, which stay whole on the slab but are arranged anew, and its energy is taken against the layer alone, as its own search arranged it, which needn't be the lowest way. What is added can squeeze the spectators into the rest of a small cell, which can cost more than on a wide face at this coverage. Only a metal atom that is added, bare or in a complex, may bond to spectators, and not if one of its ligands is their like. Any other bond to one counts as another species, and so as another step. Whether such a layer would form, or last at a process's temperature, isn't tested here. Each reactant and product is at its lowest found, in a cell of its own with the whole layer. But Rh(CH2CHCHCH2)(Cp)* was sought by landing the free molecule, so a lower form may lie behind a barrier. A path may pass through such a form, and the values still count from the given one.", "the_layer_alone_in_rev-vdW-DF2": {"copies_by_their_bonds": {"N to 3 Rh": 10, "N to 4 Rh": 4}}, "search": "The learned potential PET-MAD began 18 scans and 40 guesses with the bonds half made, tried tops in 64 further arrangements of the spectators, and refined the lowest. DFT tried 3 of its lowest paths, and a lower one may exist. Moves between sites, of the spectators too, are taken to be faster than the step.", "known_errors": ["Against 15 barriers of small molecules on Ru, Rh, Ir and NiAl, derived from measurements (three are those of functionals that match molecular beams, one of them RPBE), the mean absolute error was 0.41 eV (46% of the mean size) in rev-vdW-DF2, 0.50 (55%) in r²SCAN+rVV10, 0.35 (39%) in optB88-vdW and 0.16 (18%) in RPBE. On average rev-vdW-DF2 put the 7 from the gas 0.56 eV (77%) too low, the 5 splittings on the surface 0.29 eV (31%) too low and the 3 recombinations 0.28 eV (22%) too high. In rev-vdW-DF2, 29 differences between them of over 0.2 eV (0.87 on average) were 58% off, and 86% had the right sign. So rev-vdW-DF2 missed our pass mark (0.2 eV and 25%, with differences under 50% off and 85% right in sign). RPBE met it. Trends between faces are barely tested. No measured case had a halogen, a precursor or a large ligand, or was on Mo or a silicide.", "In all 26 whole reactions that were checked against tabulated enthalpies (of metal halides, carbonyls and RuO₄), all four methods put the way from the gaseous precursor to the film too far uphill, by a mean 1.6 to 1.9 eV a molecule (47% to 57% of the mean size). Their spread doesn't show this error, and how it's shared among the steps is unknown.", "That check is of clean faces. Among spectators only two values were checked, water's binding among O on Ru and CO's barrier to burning among O on Rh (with 0.44 of a layer, against the measured 0.5), and the mean absolute error was 0.18 eV (20% of the mean size) in rev-vdW-DF2, 0.33 (37%) in r²SCAN+rVV10, 0.18 (21%) in optB88-vdW and 0.27 (30%) in RPBE. These are too few for a pass.", "A lower arrangement may exist. A fragment that is no step's reactant has seldom had such a start.", "Of 161 random states and tops on covered faces, a search twice as long from another seed found one lower by over 0.1 eV for 29 (18%), by 1.12 eV at most, and only a higher one for 25. It found one for 1 of the 2 that had none.", "In 14 random cases with no spin in the narrower cells, VASP's r²SCAN+rVV10 gave the saddles' heights over their two ends within 0.008 eV of this program's on average (1.0% of their mean size), and 0.04 eV at worst."], "outcome": "The top is a saddle that was converged on DFT's forces, with a negative curvature along its mode. DFT relaxations from its two sides gave the structures before and after it. Those could stop at 0.05 eV/Å, so either may be a shelf and no true minimum.", "top_above_the_reactants_eV": {"covered": {"rev-vdW-DF2": 0.74, "r²SCAN+rVV10": 0.37, "optB88-vdW": 0.88, "RPBE": 2.39, "range": "2.02 eV, 184% of their mean size (0.51 eV without RPBE)"}, "clean": {"r²SCAN+rVV10": 1.0, "optB88-vdW": 1.13, "RPBE": 1.17}}, "top_above_the_free_molecule_eV": {"covered": {"rev-vdW-DF2": -0.22, "r²SCAN+rVV10": -0.82, "optB88-vdW": -0.27, "RPBE": 2.7, "range": "3.52 eV, 351% of their mean size (0.60 eV without RPBE)", "signs": "differ, but only by RPBE's"}, "clean": {"r²SCAN+rVV10": -3.38, "optB88-vdW": -2.66, "RPBE": -0.08}}, "rise_of_the_top_from_the_clean_face_eV": {"r²SCAN+rVV10": 2.55, "optB88-vdW": 2.39, "RPBE": 2.78, "signs": "agree"}, "entrance": "PET-MAD pressed the molecule through the layer onto the slab and lifted it off in several ways, and DFT relaxed only the highest point of the lowest one or two, with the height of its centre held and springs that keep its bonds from stretching far, which can raise it. A point whose layer then moved by over 0.8 Å is passed over, so the easiest way in may be lower. It lay 4.0 Å from the slab, and at -0.40 eV against the free molecule in rev-vdW-DF2. So no clear barrier over the gas was seen, but the potential may hide one further in.", "rates": {"about": "By transition-state theory, at kT/h over the highest in free energy of the top and the two sides, with no tunnelling, diffusion or count of equivalent paths. Where two fragments meet, a constant is per site, and is to be multiplied by both coverages. The adsorbate's atoms vibrate harmonically on a rigid slab, with imaginary modes and those under 50 cm⁻¹ raised to that, which understates the entropy of what is loosely bound. They leave out the layer's own vibrations and the entropy of its arrangements. The products apart have no energy here, so no rise to them is counted.", "°C": [200, 300, 400], "forward": {"rev-vdW-DF2_zero_point_change_to_the_top_eV": -0.25, "rev-vdW-DF2_prefactor_over_the_top_at_300_°C_per_s": "4.4e+11", "log10_rate_constant_per_s": {"rev-vdW-DF2": [6.3, 7.3, 8.1], "r²SCAN+rVV10": [10.3, 10.6, 10.9], "optB88-vdW": [4.8, 6.1, 7.0], "RPBE": [-11.2, -7.1, -4.3], "range": [21.5, 17.7, 15.2], "range_without_RPBE": [5.5, 4.5, 3.9]}}, "from_the_gas": {"about": "Of an ideal gas that is trapped at every collision, and then either leaves or takes this step, on 15 sites a nm². It assumes a free way to where the path begins, which may be a ready hole in the layer, so the real chance may be orders of magnitude lower.", "collisions_per_site_and_s_at_10_Pa": [5400.0, 4900.0, 4500.0], "log10_chance_per_collision_if_the_way_in_is_free": {"rev-vdW-DF2": [-1.6, -2.2, -2.5], "r²SCAN+rVV10": [0.0, 0.0, 0.0], "optB88-vdW": [-1.1, -1.8, -2.2], "RPBE": [-32.7, -27.8, -24.4], "range": [32.7, 27.8, 24.4], "range_without_RPBE": [1.6, 2.2, 2.5]}}}, "in_rev-vdW-DF2": {"apart": {"Rh(CH2CHCHCH2)(Cp)*": "it lies clear of the slab"}, "along_the_path": {"before": {"eV_against_the_top_on_the_structures_mesh": -0.35, "parting_C7–H8_Å": 1.11, "bonded": "Rh to 5 Rh; C to 1 Rh (×4)"}, "top": {"eV_against_the_top_on_the_structures_mesh": 0.0, "parting_C7–H8_Å": 1.54, "bonded": "Rh to 5 Rh; C to 1 Rh (×5); H to 1 Rh"}, "after": {"eV_against_the_top_on_the_structures_mesh": -0.57, "parting_C7–H8_Å": 2.61, "bonded": "Rh to 5 Rh; C to 1 Rh (×5); H to 3 Rh"}}, "at_the_top": {"bonds_to_the_slab_Å": {"Rh1–Rh(s)": [2.63, 2.68, 2.69, 2.69, 2.83], "C2–Rh(s)": [2.18], "C5–Rh(s)": [2.15], "C7–Rh(s)": [2.11], "H8–Rh(s)": [1.61], "C12–Rh(s)": [2.11], "C14–Rh(s)": [2.24]}, "own_bonds_Å": {"C2–C5": 1.41, "Rh1–C7": 2.3, "C5–C7": 1.48, "Rh1–C9": 2.12, "C7–C9": 1.43, "C12–C14": 1.48, "C14–C16": 1.45, "C16–C18": 1.38, "Rh1–C20": 2.17, "C12–C20": 1.47, "C18–C20": 1.45}, "bader_charge_e": -0.4, "bader_charges_e": {"Rh1": 0.2, "C2": -0.1, "C5": -0.07, "C7": -0.18, "C9": -0.09, "C12": -0.07, "C14": -0.1, "C16": -0.04, "C18": -0.07, "C20": -0.09}, "work_function_eV": {"the_layer_alone": 3.48, "with_it": 3.6}, "wavenumbers_cm-1": "773i 74 91 122 134 142 149 158 172 182 199 253 292 345 363 387 446 493 533 563 588 611 683 708 731 744 766 792 825 832 851 862 888 923 934 948 967 1018 1027 1035 1071 1082 1190 1224 1250 1252 1283 1355 1363 1411 1422 1437 1909 2945 2959 2960 2998 3018 3026 3044 3071 3101 3118", "to_the_nearest_spectators_Å": ["H8–H(l) 2.47", "C18–H(l) 2.47", "C12–N(l) 2.77"], "structure_Å": "Rh1 0.00 0.00 0.64; C2 3.34 1.08 1.98; H3 4.15 1.29 2.69; H4 3.02 0.04 1.94; C5 2.44 2.11 1.64; H6 2.63 3.10 2.07; C7 1.09 1.99 1.05; H8 0.76 3.39 0.50; C9 -0.07 1.75 1.85; H10 -1.01 2.25 1.62; H11 0.11 1.56 2.92; C12 -1.49 -2.22 2.08; H13 -2.46 -2.24 2.59; C14 -0.73 -3.49 1.98; H15 -1.11 -4.39 2.50; C16 0.66 -3.13 2.22; H17 1.49 -3.83 2.22; C18 0.76 -1.77 2.50; H19 1.66 -1.26 2.83; C20 -0.54 -1.14 2.41; H21 -0.86 -0.37 3.12; Rh(s) -0.39 1.10 -1.78; Rh(s) 0.12 -1.57 -1.71; Rh(s) 1.98 0.20 -1.07; Rh(s) -2.44 0.72 -0.21; Rh(s) -1.86 -1.85 0.03; Rh(s) 3.77 1.82 -0.02; Rh(s) 1.41 2.82 -0.86; Rh(s) -1.28 -4.52 0.06; H(l) -1.08 5.01 0.68; H(l) 3.02 -2.33 1.67; N(l) -3.76 -2.08 0.51"}}, "notes": ["Rh(CH2CHCHCH2)(Cp)* is bound differently on the clean face (Rh to 5 Rh; C to 2 Rh; C to 1 Rh (×4)), so the two faces' values are of unlike states.", "The two faces' tops are bound in unlike ways, so their difference includes a change of path.", "In RPBE the reactant lies above the free molecule at this structure, so barriers and rates from that state mean little there."], "run_times": ["a search for a fragment's layers with the learned potential PET-MAD (200 atoms): 6,459 s on 16 vCPUs (Intel Xeon).", "anneals by molecular dynamics, and relaxations with a learned potential, and not DFT (148 atoms): 104 s on one shared H100.", "relaxations with a learned potential, and not DFT (148 atoms): 1 s on one shared H100.", "rev-vdW-DF2 relaxation of a slab in our DFT code, 4 runs (148 atoms): 178 to 219 s each on 16 vCPUs (AMD EPYC).", "rev-vdW-DF2 single point on a slab in our DFT code, with a search for lower electronic states, 3 runs (148 to 169 atoms): 102 to 647 s each on 16 vCPUs (AMD EPYC, Intel Xeon).", "a search for a fragment's poses with the learned potential PET-MAD (141 atoms): 1,648 s on 16 vCPUs (AMD EPYC).", "a search for a step's saddles with the learned potential PET-MAD, 2 runs (141 to 169 atoms): 2,711 to 4,813 s each on 16 vCPUs (Intel Xeon).", "a search for a fragment's poses among spectators with the learned potential PET-MAD (169 atoms): 1,909 s on 16 vCPUs (Intel Xeon).", "rev-vdW-DF2 search for a saddle and its ends in our DFT code, with the learned potential PET-MAD choosing the steps (169 atoms): 5,805 s on 16 vCPUs (Intel Xeon).", "r²SCAN+rVV10 single point on a slab in our DFT code, with a search for lower electronic states, 2 runs (148 to 169 atoms): 322 to 1,079 s each on 16 vCPUs (AMD EPYC, Intel Xeon).", "optB88-vdW single point on a slab in our DFT code, with a search for lower electronic states, 2 runs (148 to 169 atoms): 95 to 117 s each on 16 vCPUs (AMD EPYC).", "RPBE single point on a slab in our DFT code, with a search for lower electronic states, 2 runs (148 to 169 atoms): 73 to 103 s each on 16 vCPUs (AMD EPYC, Intel Xeon).", "rev-vdW-DF2 force constants of an adsorbate by finite differences in our DFT code, 4 runs (169 atoms): 1,544 to 3,063 s each on 16 vCPUs (AMD EPYC, Intel Xeon)."]}